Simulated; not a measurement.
{"formula": "Ni2W(CN)8", "space_group": "I4/mcm", "property": "band gap under pressure", "method": {"name": "r²SCAN, from cells of slightly less and more volume with the shape and atoms relaxed, at 0 K", "program": "dft", "known_error": "In our tests of r²SCAN on nine mostly stiff crystals without moments, the gap's dE/d ln V was on average 1.0 eV from the measured one and its dE/dP 7 meV per GPa, though a soft crystal's error per GPa can be many times that."}, "notes": ["The slopes leave out spin–orbit coupling, which can change them.", "The remaining notes are on the crystal's structure and ground state.", "The gap in r²SCAN is typically 20 to 30% too narrow, by our tests."], "caution": "Some of these results are doubtful; see the notes after them.", "values": {"gap_slope_with_pressure_meV_per_GPa": null, "gap_slope_with_log_volume_eV": null, "least_direct_gap_slope_with_log_volume_eV": null, "hydrostatic_bulk_modulus_GPa": 34.4}, "structure": {"cell": {"a": 10.865, "c": 12.64}, "sites": [["Ni", "8h", 0.1852, 0.6852, 0], ["W", "4a", 0, 0, 0.25], ["C", "32m", 0.0658, 0.1492, 0.3452], ["N", "32m", 0.1061, 0.2252, 0.3992]], "relaxed_in": "r²SCAN", "starting_structure": "a measured one from the Crystallography Open Database"}, "ground_state": {"method": "r²SCAN", "program": "dft", "energy_above_hull_meV_per_atom": 420, "band_gap_eV": 1.18, "band_gap_with_spin_orbit_eV": 1.18, "magnetic_order": "none"}, "notes_on_the_results": {"notes": ["With 2% less and more volume (steps of 0.02 in ln V), and the shape and atoms relaxed, the pressure changes by +0.66 and −0.71 GPa, which is a bulk modulus of 34.4 GPa. Each 1% of volume changes a by 0.51% and c by −0.01%.", "The r²SCAN gap changes by −8 meV when squeezed and by −5 meV when stretched. Those make no single slope. The squeezed side alone gives a dE/d ln V of 0.41 eV and the stretched side −0.25, and neither counts as a result.", "The least direct gap changes by −8 meV when squeezed and by −5 meV when stretched. Those make no single slope. The squeezed side alone gives a dE/d ln V of 0.41 eV and the stretched side −0.25, and neither counts as a result."]}, "run_times": {"this_property": ["r²SCAN relaxation in a fixed cell, 5 runs (38 atoms, 75 k-points): from 22 s to 41 s (both of those: 3 steps) on 16 vCPUs (AMD EPYC), summing to 2.6 min.", "r²SCAN single point with band energies, 3 runs (38 atoms, 16 k-points, bands at 25 k-points): 12 to 16 s each on 16 vCPUs (AMD EPYC), summing to 43 s.", "Together these used 53 vCPU-minutes."]}}